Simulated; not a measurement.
{"formula": "MgGeTe2", "space_group": "R-3m", "property": "point defect", "of": {"defect": "F on Te's site"}, "method": {"name": "r²SCAN+rVV10 supercell at one k-point, searched from several starting structures in PBEsol, corrected for its size, and set against HSE06's band edges", "program": "VASP 6.6.1, with our DFT code for the band edges and the permittivity, and pydefect 0.10.1 for the correction"}, "notes": ["Charges from +1 to −1 were calculated, in a supercell of 48 atoms whose images lie 11.1 Å apart. There, at one mean-value k-point, away from Γ, VASP relaxed ten defect structures with PBEsol, and then, with r²SCAN+rVV10, the best at each charge that the defect held. A relaxation stops, often at its first step in the second functional, once it is predicted to gain under 4 meV more in the first or 8 meV in the second, and that gain is counted. One that runs out of steps may have up to 50 meV left. The size correction (after Kumagai and Oba) uses a static permittivity of 61 to over 200 by axis.", "Only the nearest neighbours are listed, so longer bonds may be left out."], "caution": "Some of these results are doubtful; see the notes after them.", "values": {"host_band_gap_eV": 0.63, "stable_charges": [1, 0], "transition_levels": [{"charges": "+1/0", "above_valence_band_eV": 0.63, "below_conduction_band_eV": 0.0, "kind": "shallow donor"}], "formation_energy_with_fermi_level_at_valence_band_top_eV": {"+1": 1.12, "0": 1.75}, "formation_energy_with_fermi_level_in_mid_gap_eV": 1.44, "growth_for_these_energies": {"favours_the_defect": "most", "chemical_potentials_from_elements_at_0_K_eV": {"F": -4.85, "Te": -0.14}, "in_equilibrium_with": ["the phases into which the crystal would decompose, in its place", "elemental Ge", "solid GeTe from Alexandria", "solid MgTe from the Materials Project", "solid MgF₂ from the Materials Project"]}}, "structure": {"cell": {"a": 4.226, "c": 20.531}, "sites": [["Mg", "3a", 0, 0, 0], ["Ge", "3b", 0, 0, 0.5], ["Te", "6c", 0, 0, 0.2508]], "relaxed_in": "r²SCAN+rVV10", "starting_structure": "a calculated one from the Alexandria database"}, "ground_state": {"method": "r²SCAN+rVV10", "program": "our DFT code", "energy_above_hull_meV_per_atom": 80, "magnetic_order": "none"}, "notes_on_the_results": {"notes": ["Aligned by the mean electrostatic potential, HSE06's valence-band top lies 0.19 eV below r²SCAN+rVV10's, and its conduction-band bottom 0.02 eV above r²SCAN+rVV10's, whose gap is 0.42 eV with the supercell's settings. These values leave out spin–orbit coupling, which narrows the ground state's gap by 0.07 eV. Unless it is said below, a deep level stays put while those edges move, so its depth changes by that edge's shift.", "The level (+1/0) is shallow: no deeper state of its electron was found by a search that began in PBEsol, and a hydrogen-like model with a calculated band mass of 0.21 free-electron masses binds it by under 0.01 eV.", "At a charge of +1, it has 3 Mg at 2.08 to 2.11 Å, where Te had 3 Mg at 2.97 Å and 3 Ge at 2.99 Å (of which 3 Ge are now 3.80 Å away), and lies 0.9 Å off the site.", "These energies put the crystal 80 meV per atom above its competing phases of other formulas, so it is taken as level with them, which narrows the chemical potentials' range or fixes them.", "At a charge of −1 the extra electrons spread widely from each of the search's usual starting structures that settled in PBEsol, whose conduction band lies too low. So four distorted starting structures were relaxed again at a k-point where that band lies 0.73 eV higher. The lowest structure that kept those electrons localised gave no such state back at the usual k-point, with its atoms held. A DX centre isn't ruled out.", "F₂ is taken as no richer than at 1000 K and 1 bar, and all else is at 0 K. No growth is in equilibrium with so unstable a crystal. Its own atoms' chemical potentials are on average 0.08 eV higher than those that are used, and one element's may be many times that, which would shift the formation energies, but not the levels.", "The remaining notes are on the crystal's structure and ground state.", "In r²SCAN+rVV10, a gap as narrow as this crystal's is often half the real one, or less."], "on_the_method": {"known_error": "Twenty donors' levels were 0.15 eV from measured ones on average, but the seven deeper than 0.1 eV were 0.4 off and the worst 1.4; formation energies were 0.5 eV off for Schottky and Frenkel pairs, nearly all in halides, and a like calculation of neutral oxygen vacancies was 0.8 eV off."}}, "run_times": {"this_property": ["Our DFT code, r²SCAN single point, 2 runs (4 atoms): 5 s (108 k-points) and 5 s (392 k-points) on 4 vCPUs (AMD EPYC).", "Our DFT code, r²SCAN single point with band energies, 5 runs (4 atoms): from 5 s (242 k-points, bands at 19 k-points) to 9 s (242 k-points, bands at 150 k-points) on 4 vCPUs, summing to 33 s.", "Our DFT code, HSE06 single point with band energies (4 atoms, 196 k-points, bands at 7 k-points): 70 s on 16 vCPUs (Intel Xeon).", "Our DFT code, r²SCAN DFPT Γ-point phonons, permittivity and Born charges with their ground state (4 atoms, 196 k-points, 784-point k-mesh for the density and further k-points of its own for the field's response): 92 s on 4 vCPUs (Intel Xeon).", "Our DFT code, r²SCAN DFPT Γ-point phonons with their ground state (4 atoms, 500 k-points): 17 s on 16 vCPUs (Intel Xeon).", "pydefect, finite-size charge corrections, 10 runs: 2 to 3 s each on 4 vCPUs (AMD EPYC), summing to 24 s.", "Its runs, timed or not, include those on the perfect crystal, and any on an element, but not those behind its hull of competing phases."]}}